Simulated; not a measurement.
{"series": "Core levels after adsorption of H2S on bare Cu", "what_changes": "the face", "about": "These values are gathered from the members' own records, and the series may have further members that aren't given here. A pair of members is compared in the methods that have both. The methods disagree on it if two put it in opposite orders, each by more than any stated margin, and it's otherwise too close to tell if one is within that margin. Signs are counted likewise. A percentage is null where the mean size is within the margin. Agreement between methods doesn't show that they're right.", "quantities": [{"quantity": "S 2p3/2 binding energy from the Fermi level, in eV", "methods_and_checks": ["Plane-wave PAW DFT in VASP 6.6.1, as the difference of total energies with and without a core hole, corrected on a surface for the hole's periodic images. Each functional takes the same structure, which r²SCAN+rVV10 in our DFT code relaxed, mostly from a learned potential's proposal. Each element's binding energies are tied to one measured line, so the functionals' agreement on their size shows little, and it's their changes between members that test them. The runs have a frozen core, and on our test molecules r²SCAN's 2p shifts of Al, Si, P and S were on average 6 to 7% larger than all-electron PySCF's, by up to 0.6 eV, and some metals' were off by as large a share or more. A small shift whose initial- and final-state parts nearly cancel can be off by a larger one. A member with unlike atoms of an element gives the sort that its note names. Unless the quantity names an element, that atom can be of another element from one member to the next, as the one that binds comes first. Outside metals each face has its own zero, its vacuum level, so a change of binding energy between faces includes that of their potentials, and spectra wouldn't show it as it stands. Members can differ in their site and coverage, and their own records have the known errors."], "members": [{"member": "bare Cu(111)", "note": "2p3/2 of S in H2S, bonded to 2 H, and to Cu of the surface", "r²SCAN": 164.03, "RPBE": 163.98, "PBEsol": 163.92}, {"member": "bare Cu(100)", "note": "2p3/2 of S in H2S, bonded to 2 H, and to Cu of the surface", "r²SCAN": 164.16, "RPBE": 164.08, "PBEsol": 164.03}], "agreement": {"margin": 0.1, "all methods": {"on_each_member's_sign": {"agree": 2, "disagree": 0}, "on_each_pair's_order": {"agree": 0, "disagree": 0, "too_close_to_tell": 1}}, "RPBE against r²SCAN": {"on_each_member's_sign": {"agree": 2, "disagree": 0}, "on_each_pair's_order": {"agree": 0, "disagree": 0, "too_close_to_tell": 1}, "mean_difference": -0.065, "mean_absolute_difference_as_percent_of_the_mean_size": 0.0, "mean_absolute_difference_in_changes_between_members_as_percent_of_their_mean_size": 23.1}, "PBEsol against r²SCAN": {"on_each_member's_sign": {"agree": 2, "disagree": 0}, "on_each_pair's_order": {"agree": 1, "disagree": 0}, "mean_difference": -0.12, "mean_absolute_difference_as_percent_of_the_mean_size": 0.1, "mean_absolute_difference_in_changes_between_members_as_percent_of_their_mean_size": 15.4}}}, {"quantity": "shift from free H2S's S bonded to 2 H, in eV", "methods_and_checks": ["Plane-wave PAW DFT in VASP 6.6.1, as the difference of total energies with and without a core hole, corrected on a surface for the hole's periodic images. Each functional takes the same structure, which r²SCAN+rVV10 in our DFT code relaxed, mostly from a learned potential's proposal. Each element's binding energies are tied to one measured line, so the functionals' agreement on their size shows little, and it's their changes between members that test them. The runs have a frozen core, and on our test molecules r²SCAN's 2p shifts of Al, Si, P and S were on average 6 to 7% larger than all-electron PySCF's, by up to 0.6 eV, and some metals' were off by as large a share or more. A small shift whose initial- and final-state parts nearly cancel can be off by a larger one. A member with unlike atoms of an element gives the sort that its note names. Unless the quantity names an element, that atom can be of another element from one member to the next, as the one that binds comes first. Outside metals each face has its own zero, its vacuum level, so a change of binding energy between faces includes that of their potentials, and spectra wouldn't show it as it stands. Members can differ in their site and coverage, and their own records have the known errors."], "members": [{"member": "bare Cu(111)", "note": "2p3/2 of S in H2S, bonded to 2 H, and to Cu of the surface; counted from free H2S's S bonded to 2 H", "r²SCAN": -1.32, "RPBE": -1.61, "PBEsol": -1.36}, {"member": "bare Cu(100)", "note": "2p3/2 of S in H2S, bonded to 2 H, and to Cu of the surface; counted from free H2S's S bonded to 2 H", "r²SCAN": -1.46, "RPBE": -1.74, "PBEsol": -1.49}], "agreement": {"margin": 0.1, "all methods": {"on_each_member's_sign": {"agree": 2, "disagree": 0}, "on_each_pair's_order": {"agree": 1, "disagree": 0}}, "RPBE against r²SCAN": {"on_each_member's_sign": {"agree": 2, "disagree": 0}, "on_each_pair's_order": {"agree": 1, "disagree": 0}, "mean_difference": -0.285, "mean_absolute_difference_as_percent_of_the_mean_size": 20.5, "mean_absolute_difference_in_changes_between_members_as_percent_of_their_mean_size": 7.1}, "PBEsol against r²SCAN": {"on_each_member's_sign": {"agree": 2, "disagree": 0}, "on_each_pair's_order": {"agree": 1, "disagree": 0}, "mean_difference": -0.035, "mean_absolute_difference_as_percent_of_the_mean_size": 2.5, "mean_absolute_difference_in_changes_between_members_as_percent_of_their_mean_size": 7.1}}}, {"quantity": "shift from the substrate's own line, of a surface atom that the species has changed, in eV", "methods_and_checks": ["Plane-wave PAW DFT in VASP 6.6.1, as the difference of total energies with and without a core hole, corrected on a surface for the hole's periodic images. Each functional takes the same structure, which r²SCAN+rVV10 in our DFT code relaxed, mostly from a learned potential's proposal. Each element's binding energies are tied to one measured line, so the functionals' agreement on their size shows little, and it's their changes between members that test them. The runs have a frozen core, and on our test molecules r²SCAN's 2p shifts of Al, Si, P and S were on average 6 to 7% larger than all-electron PySCF's, by up to 0.6 eV, and some metals' were off by as large a share or more. A small shift whose initial- and final-state parts nearly cancel can be off by a larger one. A member with unlike atoms of an element gives the sort that its note names. Unless the quantity names an element, that atom can be of another element from one member to the next, as the one that binds comes first. Outside metals each face has its own zero, its vacuum level, so a change of binding energy between faces includes that of their potentials, and spectra wouldn't show it as it stands. Members can differ in their site and coverage, and their own records have the known errors."], "members": [{"member": "bare Cu(111)", "note": "2p3/2 of surface Cu bonded to 9 Cu, and to S of the species", "r²SCAN": -0.02, "RPBE": -0.02, "PBEsol": -0.02}, {"member": "bare Cu(100)", "note": "2p3/2 of surface Cu bonded to 8 Cu, and to S of the species", "r²SCAN": -0.1, "RPBE": -0.11, "PBEsol": -0.11}], "agreement": {"margin": 0.1, "all methods": {"on_each_member's_sign": {"agree": 0, "disagree": 0, "too_close_to_tell": 2}, "on_each_pair's_order": {"agree": 0, "disagree": 0, "too_close_to_tell": 1}}, "RPBE against r²SCAN": {"on_each_member's_sign": {"agree": 0, "disagree": 0, "too_close_to_tell": 2}, "on_each_pair's_order": {"agree": 0, "disagree": 0, "too_close_to_tell": 1}, "mean_difference": -0.005, "mean_absolute_difference_as_percent_of_the_mean_size": null, "mean_absolute_difference_in_changes_between_members_as_percent_of_their_mean_size": null}, "PBEsol against r²SCAN": {"on_each_member's_sign": {"agree": 0, "disagree": 0, "too_close_to_tell": 2}, "on_each_pair's_order": {"agree": 0, "disagree": 0, "too_close_to_tell": 1}, "mean_difference": -0.005, "mean_absolute_difference_as_percent_of_the_mean_size": null, "mean_absolute_difference_in_changes_between_members_as_percent_of_their_mean_size": null}}}]}